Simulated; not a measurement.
{"formula": "La2Sb0.25Bi0.75", "space_group": "I4/mmm", "property": "random alloy", "of": {"alloy": "La2Sb1-xBix", "x": 0.75}, "method": {"name": "r²SCAN+rVV10 on a special quasirandom cell of 60 atoms, at 0 K and without the entropy of mixing", "program": "The DFT code, and icet 4.0 for the arrangement", "known_error": "We have no test on such alloys, and in our tests on eight alloys of two metals, the mixing energy missed the measured or fitted one by 17 meV per atom on average, and by 48 in Cu–Au."}, "notes": ["The distances are means over each shared site's 9 nearest atoms.", "The formation energy is relative to double hcp La, rhombohedral Bi and rhombohedral Sb."], "caution": "Some of these results are doubtful; see the notes after them.", "structure": {"cell": {"a": 4.654, "c": 18.597}, "sites": [["La", "4c", 0, 0.5, 0], ["La", "4e", 0, 0, 0.1812], [{"Sb": 0.25, "Bi": 0.75}, "4e", 0, 0, 0.3636]], "relaxed_in": "r²SCAN+rVV10", "starting_structure": "one between the relaxed La2Sb and La2Bi, both begun in the structure of La2Sb, which is a measured one from the Crystallography Open Database"}, "values": {"mixing_energy_meV_per_atom": 0.3, "interaction_parameter_eV_per_shared_site": 0.004, "formation_energy_eV_per_atom": -0.971, "net_spin_moment_μB_per_atom": 0.31, "mean_sizes_of_spin_moments_in_atomic_spheres_μB": {"La": 0.23}, "density_g_per_cm3": 7.67, "volume_Å3_per_atom": 33.57, "volume_above_vegards_law_percent": 0.2, "mean_nearest_neighbour_distances_Å": {"La–Sb": 3.39, "La–Bi": 3.42}}, "ground_state": {"method": "r²SCAN+rVV10", "program": "dft", "energy_above_hull_meV_per_atom": 0}, "notes_on_the_results": {"notes": ["Those differ slightly, which adds to the error of any difference between the runs, and can by itself fail a check.", "The mixing energy takes the end members on the cell's own k-points, and would be 0.8 meV per atom with them on their usual meshes. In our tests on small cells of metals, the k-points left errors of up to 4 meV per atom in the mixing energy.", "The cell's spins were started in the ferromagnetic order that was found for La2Bi, but any on Sb as they lie in La2Sb. No other start was tried, so a lower state may exist, and a real alloy's spins may be disordered. The mixing energy is taken from each end member's own lowest state, which for La2Sb is ferromagnetic.", "The structure is the supercell's average, in La2Sb's symmetry, and the atoms lie up to 0.05 Å from its sites. A learned potential took the relaxation's first steps, and DFT finished it."]}, "run_times": {"this_property": ["r²SCAN+rVV10 single point, 6 runs (6 atoms): from 4 s (243 k-points, light settings) to 32 s (432 k-points, spin-polarised, light settings) on 4 vCPUs (AMD EPYC), summing to 98 s.", "r²SCAN+rVV10 single point, 9 runs (spin-polarised): from 7 s (12 atoms, 144 k-points, light settings) to 29 s (24 atoms, 108 k-points, light settings) on 16 vCPUs (AMD EPYC), summing to 2.4 min.", "r²SCAN+rVV10 relaxation (6 atoms, 243 k-points, spin-polarised, 5 steps): 10 s on 16 vCPUs (AMD EPYC).", "r²SCAN+rVV10 single point with band energies (6 atoms, 512 k-points, bands at 127 k-points, spin-polarised): 22 s on 16 vCPUs (AMD EPYC).", "r²SCAN+rVV10 single point with density of states (6 atoms, 147 k-points, 1,176-point k-mesh for the density of states, spin-polarised): 14 s on 16 vCPUs (AMD EPYC).", "r²SCAN+rVV10+SOC single point with density of states (6 atoms, 147 k-points, 1,176-point k-mesh for the density of states): 79 s on 16 vCPUs (AMD EPYC).", "The learned potential PET-MAD, first guess at the structure, which DFT may not use (6 atoms): 11 s on 4 vCPUs (Intel Xeon).", "r²SCAN+rVV10 single point, 6 runs (6 atoms): from 10 s (243 k-points, light settings) to 53 s (243 k-points, spin-polarised, light settings) on 4 vCPUs, summing to 2.8 min.", "r²SCAN+rVV10 single point, 11 runs (spin-polarised): from 9 s (12 atoms, 144 k-points, light settings) to 80 s (6 atoms, 600 k-points) on 16 vCPUs, summing to 5.3 min.", "r²SCAN+rVV10 single point (60 atoms, 60 k-points, spin-polarised): 14 min on 32 vCPUs (AMD EPYC).", "r²SCAN+rVV10 relaxation, 2 runs (6 atoms, spin-polarised): 17 s (243 k-points, 5 steps) and 20 s (512 k-points, 4 steps) on 16 vCPUs (AMD EPYC).", "r²SCAN+rVV10 single point with band energies (6 atoms, 512 k-points, bands at 127 k-points, spin-polarised): 18 s on 16 vCPUs (AMD EPYC).", "The learned potential PET-OMat, relaxations of the shaken end members, with the choice of their supercell (60 atoms): 19 s on 4 vCPUs (AMD EPYC).", "icet and the learned potential PET-OMat, search for a special quasirandom structure, and its relaxation to start DFT from (60 atoms): 19 s on 4 vCPUs (AMD EPYC).", "r²SCAN+rVV10 relaxation (60 atoms, 24 k-points, spin-polarised, 4 steps): 3.3 h on 16 vCPUs (AMD EPYC).", "Together these used 64 vCPU-hours.", "Of these, the runs added for a random alloy's supercell (methods run: r²SCAN+rVV10, a learned potential) used 63 vCPU-hours.", "A calculation may also rest on runs that weren't added for it.", "Its runs, timed or not, include those on its pure end members."]}}